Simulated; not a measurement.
{"case": "Te in place of N at the interface of Al₀.₂₅Ga₀.₇₅N on GaN(0001)", "method": "The results below are calculated by density functional theory, and not measured. Each follows the name of its functional. The learned potential PET-MAD relaxed 94 starting structures. From its lowest and displacements of the best, r²SCAN in our DFT code (PAW, 500 eV, Gaussian smearing of 0.1 eV) relaxed 21 to 0.02 eV/Å on a shifted 4×4 k-mesh, and gave the listed sites' values on 10×10. The cell keeps the clean superlattice's size. HSE06, also in our DFT code, ran on the whole cell at r²SCAN's structures. Its value is its difference from r²SCAN on 4×4, added to r²SCAN's. Taking that on 3×3 instead moves the energies and shifts that are given by up to 0.02 eV. Band edges are the bulk crystal's in the same functional, placed in the cell by the potential at its atoms. A site has spin only where a moment is given, but HSE06 also allows it on the others that have no wide gap. Nothing has spin–orbit coupling.", "check_against_measurements": "Eight partition energies, of B, P and As between Si or Ge and SiGe and of Be and Zn at junctions on GaAs and InP, were compared with values worked out from measured concentrations, after scaling to the measured alloy where that differed. r²SCAN had the preferred side right in all eight and missed them by 0.05 eV (root mean square), and HSE06 by 0.07 eV, against 0.12 eV for guessing no preference. Arsenic was tested only against Ge, and the values on Si are means over two ordered alloys, of which that with 25% Ge gave P no preference. No measurement tested the segregation energies to the interface itself, the shifts, the offsets, any interstitial, any other dopant or host, or any other sort of junction.", "numerical_checks": "In 13 cases at such junctions, r²SCAN single points in VASP came within 0.02 eV of our DFT code's for one segregation energy each and any shift, and a finer k-mesh moved those by up to 0.02 eV. A longer search found no lower site for that energy. In eight more, with Li, Na, Cu, Br, Tl, Pb, Sc and Cd, r²SCAN in VASP came within 0.03 eV.", "limits": "This is one ordered interface at 0 K, with one dopant atom in each cell. It has no steps, dislocations, vacancies, clusters or second phases, which can dominate a real sample, and nothing tests whether so much of the dopant would dissolve.", "interface": "Calculated figures here are r²SCAN's, unless another method is named. The cell is a coherent (0001) superlattice of 23 Å of GaN and 23 Å of Al₀.₂₅Ga₀.₇₅N, in the wurtzite structure, at r²SCAN's lattice constant of GaN (a = 3.183 Å). The Al₀.₂₅Ga₀.₇₅N is stretched by 0.7% in the plane. The Al₀.₂₅Ga₀.₇₅N is an ordered stand-in for the random alloy, in which every N has one Al and three Ga neighbours. The two interfaces have opposite polarisation charges, and the doped one, in the cell's middle, has the Al₀.₂₅Ga₀.₇₅N on the Ga-polar face. In the clean cell no carriers screen those charges, so an electron's energy changes by −0.09 eV/nm upwards through the GaN and by +0.09 through the Al₀.₂₅Ga₀.₇₅N. These fields depend on the layers' thicknesses, and a dopant's carriers can screen them. The atoms and the period were relaxed in r²SCAN from the ideal lattice's sites. No intermixed or stepped interface was tried, and there are no dislocations.", "definitions": "The segregation energy is that of the cell with Te on the lowest site found at the interface, less that with it on the lowest found in one side's interior, both in place of N. It is negative where the dopant prefers the interface, which reaches from about 4.4 Å under the boundary to 2.6 Å over it. The boundary is the height at which GaN, below, meets Al₀.₂₅Ga₀.₇₅N. The energies in sites count from that lowest site at the interface. Every cell is neutral and has one dopant, so in an interior too the dopants form a sheet. Its carriers can pass to the other side, 1 to 2 nm away, so that reference isn't a bulk crystal's at a set Fermi level. The shift is the rise that the dopant gives to the bands of Al₀.₂₅Ga₀.₇₅N against those of GaN, from the electrostatic potential at each side's deep atoms, followed along its slope to the boundary. Only one of the cell's two interfaces is doped. An offset is the edge of Al₀.₂₅Ga₀.₇₅N less that of GaN. It wasn't tried in place of Ga or Al or as an interstitial, where it may lie lower.", "warnings": ["There is no value at a lower density, so how far the results are from a lone dopant's is untested.", "Some of these results are doubtful; see the notes after them."], "dopant_density_in_1e14_per_cm2": 2.85, "segregation_energy_eV": {"from the interior of GaN": {"r2SCAN": -0.02, "HSE06": -0.02}, "from the interior of Al₀.₂₅Ga₀.₇₅N": {"r2SCAN": -0.29, "HSE06": -0.23}}, "band_offset_shift_eV": {"r2SCAN": 0.15, "HSE06": 0.11}, "lowest_site_at_the_interface": {"relaxed_in": "r2SCAN", "place": "the fourth atomic layer of GaN", "sort": "in place of N", "height_over_the_boundary_A": -4.2, "neighbours": "4 Ga at 2.40 to 2.45 Å", "replaces_atom": 59, "moment_muB": {"r2SCAN": 0.8}}, "partition_energy_eV": {"inside Al₀.₂₅Ga₀.₇₅N less inside GaN": {"r2SCAN": 0.27, "HSE06": 0.21}}, "band_offsets_eV": {"r2SCAN": {"clean": {"valence": -0.21, "conduction": 0.32}, "doped": {"valence": -0.06, "conduction": 0.47}}, "HSE06": {"clean": {"valence": -0.21, "conduction": 0.3}, "doped": {"valence": -0.1, "conduction": 0.41}}}, "sites": [{"relaxed_in": "r2SCAN", "place": "the interior of GaN", "sort": "in place of N", "height_over_the_boundary_A": -12.0, "neighbours": "4 Ga at 2.40 to 2.45 Å", "replaces_atom": 33, "moment_muB": {"r2SCAN": 0.8}, "counts_as_the_interface": false, "energy_eV": {"r2SCAN": 0.02, "HSE06": 0.02}}, {"relaxed_in": "r2SCAN", "place": "the sixth atomic layer of GaN", "sort": "in place of N", "height_over_the_boundary_A": -6.8, "neighbours": "4 Ga at 2.40 to 2.45 Å", "replaces_atom": 49, "moment_muB": {"r2SCAN": 0.8}, "counts_as_the_interface": false, "energy_eV": {"r2SCAN": 0.02}}, {"relaxed_in": "r2SCAN", "place": "the fourth atomic layer of GaN", "sort": "in place of N", "height_over_the_boundary_A": -4.2, "neighbours": "4 Ga at 2.40 to 2.45 Å", "replaces_atom": 59, "moment_muB": {"r2SCAN": 0.8}, "counts_as_the_interface": true, "energy_eV": {"r2SCAN": 0.0, "HSE06": 0.0}, "band_offset_shift_eV": {"r2SCAN": 0.15, "HSE06": 0.11}}, {"relaxed_in": "r2SCAN", "place": "the second atomic layer of GaN", "sort": "in place of N", "height_over_the_boundary_A": -1.6, "neighbours": "4 Ga at 2.40 to 2.45 Å", "replaces_atom": 67, "moment_muB": {"r2SCAN": 0.9}, "counts_as_the_interface": true, "energy_eV": {"r2SCAN": 0.04, "HSE06": 0.03}, "band_offset_shift_eV": {"r2SCAN": 0.11, "HSE06": 0.15}}, {"relaxed_in": "r2SCAN", "place": "the second atomic layer of GaN", "sort": "in place of N", "height_over_the_boundary_A": -1.6, "neighbours": "4 Ga at 2.40 to 2.45 Å", "replaces_atom": 65, "moment_muB": {"r2SCAN": 0.8}, "counts_as_the_interface": true, "energy_eV": {"r2SCAN": 0.04}, "band_offset_shift_eV": {"r2SCAN": 0.15}}, {"relaxed_in": "r2SCAN", "place": "the first atomic layer of Al₀.₂₅Ga₀.₇₅N", "sort": "in place of N", "height_over_the_boundary_A": 1.0, "neighbours": "4 Ga at 2.40 to 2.44 Å", "replaces_atom": 75, "moment_muB": {"r2SCAN": 0.9}, "counts_as_the_interface": true, "energy_eV": {"r2SCAN": 0.08}, "band_offset_shift_eV": {"r2SCAN": 0.07}}, {"relaxed_in": "r2SCAN", "place": "the interior of Al₀.₂₅Ga₀.₇₅N", "sort": "in place of N", "height_over_the_boundary_A": 11.2, "neighbours": "3 Ga at 2.41 Å and 1 Al at 2.45 Å", "replaces_atom": 107, "moment_muB": {"r2SCAN": 0.9}, "counts_as_the_interface": false, "energy_eV": {"r2SCAN": 0.35}}, {"relaxed_in": "r2SCAN", "place": "the interior of Al₀.₂₅Ga₀.₇₅N", "sort": "in place of N", "height_over_the_boundary_A": 11.2, "neighbours": "3 Ga at 2.39 to 2.45 Å and 1 Al at 2.41 Å", "replaces_atom": 105, "moment_muB": {"r2SCAN": 0.9}, "counts_as_the_interface": false, "energy_eV": {"r2SCAN": 0.29, "HSE06": 0.23}}], "change_in_an_electrons_potential_energy": {"about": "In r²SCAN, with the dopant on that lowest site: the median over the other atoms in slices of 4 Å, against the deep atoms of GaN.", "height_over_the_boundary_A": [-22, -18, -14, -10, -6, -2, 2, 6, 10, 14, 18, 22], "eV": [0.05, 0.03, 0.01, 0.0, 0.05, 0.04, 0.08, 0.09, 0.08, 0.08, 0.06, 0.06]}, "structures": {"about": "Cartesian positions in Å, both relaxed in r²SCAN. The doped one has the lowest site at the interface, and began from PET-MAD's relaxed structure. Atoms count from 1.", "cell": [[6.3656, 0.0, 0.0], [-3.1828, 5.5127, 0.0], [0.0, 0.0, 46.383]], "boundary_z": 23.05, "clean": ["N -0.001 1.840 0.713", "N -1.591 4.593 0.712", "N 3.182 1.838 0.668", "N 1.589 4.593 0.713", "Ga 1.595 0.922 1.338", "Ga 4.768 0.922 1.338", "Ga -0.001 3.675 1.350", "Ga 3.181 3.670 1.338", "N 1.592 0.920 3.293", "N 4.771 0.920 3.293", "N -0.001 3.675 3.301", "N 3.181 3.673 3.293", "Ga -0.001 1.837 3.931", "Ga -1.594 4.595 3.931", "Ga 3.181 1.838 3.934", "Ga 1.591 4.595 3.931", "N -0.001 1.837 5.886", "N -1.593 4.594 5.886", "N 3.181 1.838 5.888", "N 1.591 4.594 5.886", "Ga 1.590 0.919 6.523", "Ga 4.773 0.919 6.524", "Ga -0.001 3.675 6.521", "Ga 3.181 3.676 6.523", "N 1.590 0.919 8.478", "N 4.773 0.919 8.478", "N -0.002 3.675 8.477", "N 3.181 3.675 8.478", "Ga -0.001 1.838 9.114", "Ga -1.593 4.594 9.114", "Ga 3.181 1.838 9.114", "Ga 1.590 4.594 9.114", "N -0.001 1.838 11.069", "N -1.593 4.594 11.069", "N 3.182 1.838 11.069", "N 1.590 4.594 11.069", "Ga 1.590 0.919 11.705", "Ga 4.773 0.919 11.706", "Ga -0.002 3.675 11.706", "Ga 3.181 3.675 11.705", "N 1.590 0.919 13.660", "N 4.773 0.919 13.660", "N -0.001 3.676 13.660", "N 3.181 3.676 13.660", "Ga -0.001 1.838 14.297", "Ga -1.593 4.594 14.297", "Ga 3.182 1.838 14.297", "Ga 1.590 4.594 14.297", "N -0.001 1.838 16.252", "N -1.592 4.594 16.251", "N 3.181 1.838 16.251", "N 1.590 4.594 16.252", "Ga 1.590 0.919 16.888", "Ga 4.773 0.919 16.888", "Ga -0.001 3.676 16.890", "Ga 3.181 3.676 16.888", "N 1.590 0.919 18.842", "N 4.773 0.919 18.842", "N -0.001 3.676 18.845", "N 3.181 3.676 18.842", "Ga -0.001 1.837 19.480", "Ga -1.594 4.595 19.480", "Ga 3.181 1.838 19.478", "Ga 1.591 4.595 19.480", "N -0.001 1.835 21.436", "N -1.595 4.596 21.436", "N 3.181 1.838 21.430", "N 1.593 4.596 21.436", "Ga 1.592 0.920 22.075", "Ga 4.771 0.920 22.074", "Ga -0.001 3.675 22.064", "Ga 3.182 3.674 22.075", "N 1.621 0.937 24.034", "N 4.742 0.937 24.034", "N -0.001 3.675 24.010", "N 3.182 3.640 24.034", "Ga -0.001 1.838 24.651", "Ga -1.592 4.594 24.651", "Al 3.182 1.838 24.638", "Ga 1.590 4.594 24.651", "N 0.000 1.873 26.607", "N -1.561 4.576 26.607", "N 3.182 1.838 26.532", "N 1.560 4.576 26.607", "Ga 1.597 0.923 27.211", "Ga 4.767 0.923 27.212", "Al 0.000 3.675 27.207", "Ga 3.182 3.668 27.211", "N 1.624 0.938 29.168", "N 4.741 0.938 29.168", "N 0.000 3.675 29.098", "N 3.182 3.637 29.168", "Ga 0.000 1.844 29.773", "Ga -1.586 4.591 29.772", "Al 3.183 1.838 29.773", "Ga 1.586 4.591 29.773", "N 0.000 1.875 31.730", "N -1.559 4.575 31.729", "N 3.183 1.838 31.663", "N 1.559 4.575 31.730", "Ga 1.597 0.922 32.336", "Ga 4.769 0.922 32.336", "Al 0.000 3.675 32.334", "Ga 3.183 3.669 32.336", "N 1.624 0.938 34.292", "N 4.742 0.938 34.292", "N 0.000 3.675 34.224", "N 3.183 3.638 34.292", "Ga 0.000 1.844 34.898", "Ga -1.586 4.591 34.898", "Al 3.183 1.838 34.897", "Ga 1.586 4.591 34.898", "N 0.000 1.876 36.855", "N -1.559 4.575 36.855", "N 3.183 1.838 36.787", "N 1.559 4.575 36.855", "Ga 1.596 0.922 37.460", "Ga 4.769 0.922 37.460", "Al 0.000 3.675 37.459", "Ga 3.182 3.669 37.460", "N 1.623 0.938 39.417", "N 4.742 0.938 39.417", "N 0.000 3.676 39.350", "N 3.182 3.638 39.417", "Ga 0.000 1.844 40.023", "Ga -1.586 4.591 40.023", "Al 3.182 1.838 40.020", "Ga 1.586 4.591 40.023", "N -0.001 1.876 41.980", "N -1.559 4.575 41.980", "N 3.182 1.838 41.909", "N 1.558 4.575 41.980", "Ga 1.597 0.923 42.584", "Ga 4.767 0.923 42.584", "Al -0.001 3.675 42.585", "Ga 3.182 3.668 42.584", "N 1.625 0.939 44.540", "N 4.738 0.939 44.540", "N -0.001 3.675 44.478", "N 3.182 3.635 44.540", "Ga -0.001 1.842 45.144", "Ga -1.589 4.592 45.143", "Al 3.182 1.838 45.152", "Ga 1.587 4.592 45.144"], "doped": ["N 0.000 1.838 0.659", "N -1.590 4.592 0.659", "N 3.183 1.836 0.614", "N 1.590 4.592 0.659", "Ga 1.596 0.921 1.270", "Ga 4.769 0.921 1.270", "Ga 0.000 3.674 1.282", "Ga 3.183 3.668 1.270", "N 1.593 0.919 3.217", "N 4.772 0.919 3.217", "N 0.000 3.674 3.224", "N 3.183 3.672 3.217", "Ga 0.000 1.835 3.840", "Ga -1.593 4.593 3.840", "Ga 3.183 1.836 3.845", "Ga 1.592 4.593 3.840", "N 0.000 1.836 5.787", "N -1.592 4.593 5.787", "N 3.183 1.837 5.791", "N 1.592 4.593 5.787", "Ga 1.590 0.917 6.411", "Ga 4.775 0.917 6.411", "Ga 0.000 3.674 6.408", "Ga 3.183 3.676 6.411", "N 1.589 0.916 8.357", "N 4.776 0.916 8.357", "N 0.000 3.674 8.355", "N 3.183 3.677 8.357", "Ga 0.000 1.839 8.982", "Ga -1.589 4.592 8.982", "Ga 3.183 1.837 8.969", "Ga 1.589 4.592 8.982", "N 0.000 1.840 10.931", "N -1.588 4.591 10.931", "N 3.183 1.837 10.908", "N 1.588 4.591 10.931", "Ga 1.599 0.922 11.540", "Ga 4.766 0.922 11.540", "Ga 0.000 3.674 11.571", "Ga 3.183 3.665 11.540", "N 1.606 0.927 13.480", "N 4.759 0.927 13.480", "N 0.000 3.674 13.541", "N 3.183 3.657 13.480", "Ga 0.000 1.793 14.101", "Ga -1.629 4.615 14.100", "Ga 3.183 1.837 14.173", "Ga 1.629 4.615 14.100", "N 0.000 1.778 16.043", "N -1.642 4.622 16.043", "N 3.183 1.837 16.134", "N 1.642 4.622 16.043", "Ga 1.592 0.918 16.807", "Ga 4.774 0.918 16.807", "Ga 0.000 3.674 16.318", "Ga 3.183 3.674 16.807", "N 1.627 0.938 18.770", "N 4.738 0.938 18.770", "Te 0.000 3.674 18.768", "N 3.183 3.632 18.770", "Ga 0.000 1.469 19.713", "Ga -1.911 4.777 19.714", "Ga 3.183 1.836 19.476", "Ga 1.910 4.777 19.713", "N 0.000 1.817 21.639", "N -1.608 4.602 21.639", "N 3.183 1.836 21.491", "N 1.608 4.603 21.639", "Ga 1.613 0.930 22.246", "Ga 4.752 0.930 22.246", "Ga 0.000 3.674 22.185", "Ga 3.183 3.649 22.246", "N 1.632 0.941 24.190", "N 4.733 0.941 24.190", "N 0.000 3.674 24.143", "N 3.183 3.627 24.190", "Ga 0.000 1.842 24.779", "Ga -1.587 4.590 24.779", "Al 3.183 1.836 24.800", "Ga 1.586 4.590 24.779", "N 0.000 1.872 26.730", "N -1.561 4.575 26.729", "N 3.183 1.836 26.675", "N 1.561 4.575 26.729", "Ga 1.595 0.919 27.327", "Ga 4.771 0.919 27.327", "Al 0.000 3.674 27.319", "Ga 3.183 3.670 27.327", "N 1.623 0.936 29.274", "N 4.742 0.936 29.274", "N 0.000 3.674 29.203", "N 3.183 3.637 29.274", "Ga 0.000 1.843 29.865", "Ga -1.586 4.589 29.865", "Al 3.183 1.836 29.864", "Ga 1.585 4.589 29.865", "N 0.000 1.874 31.812", "N -1.559 4.574 31.812", "N 3.183 1.836 31.746", "N 1.558 4.574 31.812", "Ga 1.596 0.921 32.404", "Ga 4.769 0.921 32.404", "Al 0.000 3.674 32.404", "Ga 3.183 3.668 32.404", "N 1.624 0.936 34.352", "N 4.741 0.936 34.352", "N 0.000 3.674 34.286", "N 3.183 3.636 34.352", "Ga 0.000 1.842 34.944", "Ga -1.587 4.590 34.944", "Al 3.182 1.836 34.943", "Ga 1.586 4.590 34.944", "N 0.000 1.874 36.892", "N -1.559 4.574 36.892", "N 3.182 1.836 36.825", "N 1.559 4.574 36.892", "Ga 1.596 0.920 37.483", "Ga 4.769 0.920 37.483", "Al 0.000 3.674 37.483", "Ga 3.182 3.668 37.483", "N 1.623 0.936 39.431", "N 4.742 0.936 39.431", "N 0.000 3.674 39.365", "N 3.182 3.637 39.431", "Ga 0.000 1.842 40.023", "Ga -1.586 4.590 40.023", "Al 3.182 1.836 40.021", "Ga 1.586 4.590 40.023", "N 0.000 1.874 41.972", "N -1.559 4.574 41.972", "N 3.182 1.836 41.901", "N 1.558 4.574 41.972", "Ga 1.598 0.921 42.562", "Ga 4.767 0.921 42.562", "Al 0.000 3.674 42.563", "Ga 3.182 3.666 42.562", "N 1.626 0.938 44.509", "N 4.739 0.938 44.509", "N 0.000 3.674 44.447", "N 3.183 3.634 44.509", "Ga 0.000 1.841 45.098", "Ga -1.588 4.591 45.098", "Al 3.182 1.836 45.108", "Ga 1.588 4.591 45.098"]}, "notes_on_the_results": {"warnings": ["The cell's built-in field acts on any carriers that the dopant frees, so its values depend on the layers' thickness.", "The cell is so narrow that on a main site, in r²SCAN, Te presses one of its neighbours to 2.48 Å from one of its copy's, against 3.17 Å in the clean cell. So the results may be far from a lone dopant's."]}, "run_times": ["r²SCAN relaxation in our DFT code, 30 runs (144 atoms): 77 to 402 s each on 16 vCPUs (AMD EPYC).", "search of the dopant's sites with the learned potential PET-MAD (144 atoms): 474 s on 16 vCPUs (AMD EPYC).", "r²SCAN single point in our DFT code, 19 runs (144 atoms): 50 to 311 s each on 16 vCPUs (AMD EPYC).", "run in our DFT code that needed a larger machine, 6 runs (144 atoms): 477 to 1,139 s each on 60 vCPUs (AMD EPYC, Intel Xeon).", "r²SCAN single point in our DFT code, 8 runs (144 atoms): 411 to 1,315 s each on 60 vCPUs (AMD EPYC, Intel Xeon).", "run in our DFT code that needed a larger machine (144 atoms): 211 s on 16 vCPUs (AMD EPYC).", "HSE06 single point in our DFT code, 5 runs (144 atoms): 93 to 598 s each on 60 vCPUs (AMD EPYC, Intel Xeon).", "HSE06 single point in our DFT code (144 atoms): 199 s on 16 vCPUs (AMD EPYC).", "HSE06 single point in our DFT code, 4 runs (144 atoms): 247 to 576 s each on 32 vCPUs (AMD EPYC).", "r²SCAN band edges of a bulk crystal in our DFT code, 4 runs (4 to 16 atoms): 6 to 23 s each on 16 vCPUs (AMD EPYC).", "HSE06 band edges of a bulk crystal in our DFT code, 2 runs (4 to 16 atoms): 10 to 40 s each on 16 vCPUs (AMD EPYC)."]}